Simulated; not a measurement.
{"formula": "CaCu2O3", "space_group": "Cmmm", "property": "relaxed structure and formation energy", "method": {"name": "r²SCAN", "program": "dft", "known_error": "On oxides and halides in our tests, it missed measured formation enthalpies by 0.07 eV per atom and volumes by 1% on average. Its competing phases and elements may have used any of our builds. Put on one zero, their energies agreed within 0.13 meV per atom in nine of ten, but about one magnetic run in fifty ended in another state."}, "notes": ["A learned potential took the relaxation's first steps, and DFT finished it. No distortion of lower symmetry was looked for, except any that an order of spins or orbitals brings, so the crystal may be unstable against one.", "The hull is built from a list of measured and predicted phases of these elements, in the same method. Most of those were relaxed by a learned potential and then loosely by DFT, which in a few left the potential's cell as it was.", "In our tests the cohesive energies of 22 transition metals missed by 0.4 eV per atom on average, and a compound carries its elements' errors in proportion.", "A label such as O1 counts that element's sites, in the structure's order.", "The formation energy is relative to fcc Ca, fcc Cu and O₂ molecules.", "Its gap is called direct or indirect in the zone of the magnetic cell, which is twice as large as the crystal's primitive cell and folds its bands.", "r²SCAN can choose the wrong magnetic order, or give one to a crystal that really has none."], "caution": "Some of these results are doubtful; see the notes after them.", "structure": {"cell": {"a": 3.871, "b": 11.393, "c": 3.224}, "sites": [["Ca", "2a", 0, 0, 0], ["Cu", "4j", 0, 0.334, 0.5], ["O", "2c", 0.5, 0, 0.5], ["O", "4j", 0, 0.166, 0.5]], "relaxed_in": "r²SCAN", "before_relaxation": {"source": "a calculated one from the Open Quantum Materials Database", "space_group": "Cmmm", "cell": {"a": 3.867, "b": 11.342, "c": 3.203}, "sites": [["Ca", "2a", 0, 0, 0], ["Cu", "4j", 0, 0.3335, 0.5], ["O", "2c", 0.5, 0, 0.5], ["O", "4j", 0, 0.165, 0.5]]}}, "values": {"formation_energy_eV_per_atom": -1.564, "energy_above_hull_meV_per_atom": 41, "cohesive_energy_eV_per_atom": 4.63, "band_gap_eV": 1.03, "gap_is_direct": false, "least_direct_gap_eV": 1.39, "density_g_per_cm3": 5.03, "volume_Å3_per_atom": 11.85, "magnetic_order": "antiferromagnetic", "kind_of_order_is_decided_in_this_method": true, "net_moment_μB_per_formula_unit": 0.0, "dimensions_of_bonding": 3, "is_polar": false, "nearest_neighbours_Å": {"Cu–O": 1.89, "Ca–O": 2.48}, "neighbours": {"Ca": "8 O (4 at 2.48 and 4 at 2.52 Å) [CaO₈ cube]", "Cu": "4 O (1 at 1.89, 1 at 1.91 and 2 at 1.94 Å) [CuO₄ square]", "O1": "2 Cu at 1.89 Å (180° apart) and 4 Ca at 2.52 Å", "O2": "3 Cu (1 at 1.91 and 2 at 1.94 Å) and 2 Ca at 2.48 Å"}, "shortest_distances_of_other_pairs_Å": {"Cu–Cu": 2.72, "Ca–Cu": 3.15, "Ca–Ca": 3.22}, "lowest_mixture_of_other_formulas": [{"formula": "CaCu3O4", "space_group": "Pm-3n", "share_of_atoms": 0.8, "formation_energy_eV_per_atom": -1.402, "structure_is_from": "the Materials Project"}, {"formula": "Ca2CuO3", "space_group": "Immm", "share_of_atoms": 0.2, "formation_energy_eV_per_atom": -2.418, "structure_is_from": "the Materials Project"}], "energy_above_that_mixture_meV_per_atom": 41}, "notes_on_the_results": {"notes": ["Through its 8 O, Ca shares faces with 2 Ca, edges with 2 Ca and 8 Cu, and corners with 4 Ca and 4 Cu. Through its 4 O, Cu shares edges with 4 Ca and 2 Cu, and corners with 2 Ca and 3 Cu (Cu–O–Cu 180°).", "Another structure of this formula, one from the Materials Project in space group Pmmn, lies 4 meV per atom below the crystal, which counts as a tie, and its volume is about 3% larger.", "The relaxed crystal is itself among the listed phases, one built by analogy.", "Without a U, the gap in r²SCAN of a compound with moments on an open d shell can be several times too narrow."]}, "run_times": {"relaxation_and_ground_state": ["The learned potential PET-MAD, first guess at the structure, which DFT may not use (6 atoms): 11 s on 4 vCPUs (Intel Xeon).", "r²SCAN single point, 14 runs: from 6 s (6 atoms, 336 k-points, light settings) to 18 s (6 atoms, 1,188 k-points, spin-polarised) on 4 vCPUs (AMD EPYC), summing to 2.9 min.", "r²SCAN single point, 4 runs (12 atoms, spin-polarised): from 7 s (192 k-points, light settings) to 10 s (288 k-points) on 16 vCPUs (AMD EPYC), summing to 34 s.", "r²SCAN relaxation, 3 runs (spin-polarised): from 8 s (6 atoms, 576 k-points, 6 steps) to 8 s (12 atoms, 140 k-points, 5 steps) on 16 vCPUs (AMD EPYC), summing to 24 s.", "r²SCAN single point (6 atoms, 120 k-points, spin-polarised): 10 s on 4 vCPUs (AMD EPYC).", "r²SCAN relaxation (6 atoms, 576 k-points, spin-polarised, 6 steps): 11 s on 16 vCPUs (AMD EPYC).", "r²SCAN single point with band energies, 2 runs (12 atoms, 288 k-points, spin-polarised): 11 s (bands at 57 k-points) and 19 s (bands at 116 k-points) on 16 vCPUs.", "Together these used 39 vCPU-minutes."]}}